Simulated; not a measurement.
{"formula": "Co5(HPO4)2(PO4)2·4H2O", "space_group": "C2/c", "property": "electric field gradients and quadrupole couplings", "method": {"name": "r²SCAN+U (U = 2.3 eV on Co)", "program": "dft", "known_error": "In our tests on 74 crystals, none a known magnet or with a U, 83 quadrupole couplings lay typically 10% from the measured ones, but small ones can be far off, and in four salts with nearly degenerate d orbitals Fe's Mössbauer splittings were mostly 1.6 to 3 times too large."}, "notes": ["The gradients are for atoms at rest. Vzz is the tensor's principal value of largest size. A coupling is the size of eQVzz/h, for the isotope's tabulated quadrupole moment Q (Stone, IAEA, INDC(NDS)-0833, 2021). A site's number counts its element's sites in the structure's order.", "The gradients are those of the magnetic state, whose order, uneven filling of the orbitals or slight distortion can give a site a gradient or an asymmetry that the structure's symmetry forbids. Where it makes a site's atoms differ, the largest is given. An NQR line leaves out the hyperfine field of that order, which would split it.", "Our tests had no ²H. Where water or a CH₃, NH₃ or NH₄ group turns, a measured coupling is an average, and can be far smaller.", "The remaining notes are on the crystal's structure and ground state.", "In our tests on oxides, the gap in r²SCAN with a U missed measured ones by 0.5 eV on average, and was about as often too wide as too narrow.", "r²SCAN+U can choose the wrong magnetic order, or give one to a crystal that really has none."], "caution": "Some of these results are doubtful; see the notes after them.", "structure": {"cell": {"a": 17.268, "b": 8.925, "c": 9.293, "beta": 96.52}, "sites": [["Co", "4e", 0, 0.1007, 0.25], ["Co", "8f", 0.1751, 0.0232, 0.8697], ["Co", "8f", 0.1843, 0.4145, 0.8136], ["H", "8f", 0.0237, 0.2788, 0.0156], ["H", "8f", 0.0364, 0.4387, 0.8567], ["H", "8f", 0.067, 0.4121, 0.2809], ["H", "8f", 0.2018, 0.3726, 0.5229], ["H", "8f", 0.2357, 0.1493, 0.5905], ["P", "8f", 0.083, 0.1789, 0.592], ["P", "8f", 0.1611, 0.2598, 0.1286], ["O", "8f", 0.0103, 0.2855, 0.5809], ["O", "8f", 0.0743, 0.2656, 0.1605], ["O", "8f", 0.0781, 0.0657, 0.7134], ["O", "8f", 0.0805, 0.4943, 0.3494], ["O", "8f", 0.0836, 0.1044, 0.4433], ["O", "8f", 0.1563, 0.2739, 0.6334], ["O", "8f", 0.1643, 0.2334, 0.9646], ["O", "8f", 0.2024, 0.1299, 0.2159], ["O", "8f", 0.2033, 0.406, 0.1744], ["O", "8f", 0.2407, 0.4251, 0.469]], "relaxed_in": "r²SCAN+U (U = 2.3 eV on Co)", "starting_structure": "a calculated one from the Materials Project"}, "values": {"sites": {"Co1": {"Vzz_1e21_V_per_m2": 8.01, "asymmetry": 0.86, "Vzz_axis": "at 61° to its shortest bond (to O)", "isotope": "59Co", "quadrupole_coupling_size_MHz": 81.4, "highest_NQR_line_MHz": 16.0}, "Co2": {"Vzz_1e21_V_per_m2": -7.66, "asymmetry": 0.75, "Vzz_axis": "at 89° to its shortest bond (to O)", "isotope": "59Co", "quadrupole_coupling_size_MHz": 77.8, "highest_NQR_line_MHz": 15.7}, "Co3": {"Vzz_1e21_V_per_m2": 10.1, "asymmetry": 0.43, "Vzz_axis": "at 69° to its shortest bond (to O)", "isotope": "59Co", "quadrupole_coupling_size_MHz": 103, "highest_NQR_line_MHz": 21.6}, "H1": {"Vzz_1e21_V_per_m2": 2.24, "asymmetry": 0.2, "isotope": "2H", "quadrupole_coupling_size_MHz": 0.155, "highest_NQR_line_MHz": 0.123}, "H2": {"Vzz_1e21_V_per_m2": 3.52, "asymmetry": 0.13, "isotope": "2H", "quadrupole_coupling_size_MHz": 0.243, "highest_NQR_line_MHz": 0.19}, "H3": {"Vzz_1e21_V_per_m2": 3.27, "asymmetry": 0.14, "isotope": "2H", "quadrupole_coupling_size_MHz": 0.226, "highest_NQR_line_MHz": 0.177}, "H4": {"Vzz_1e21_V_per_m2": 2.66, "asymmetry": 0.11, "isotope": "2H", "quadrupole_coupling_size_MHz": 0.184, "highest_NQR_line_MHz": 0.143}, "H5": {"Vzz_1e21_V_per_m2": 3.37, "asymmetry": 0.11, "isotope": "2H", "quadrupole_coupling_size_MHz": 0.233, "highest_NQR_line_MHz": 0.181}, "P1": {"Vzz_1e21_V_per_m2": 2.36, "asymmetry": 0.34}, "P2": {"Vzz_1e21_V_per_m2": 0.88, "asymmetry": 0.91}, "O1": {"Vzz_1e21_V_per_m2": 11.2, "asymmetry": 0.96, "isotope": "17O", "quadrupole_coupling_size_MHz": 6.95, "highest_NQR_line_MHz": 1.85}, "O2": {"Vzz_1e21_V_per_m2": 9.13, "asymmetry": 0.06, "isotope": "17O", "quadrupole_coupling_size_MHz": 5.65, "highest_NQR_line_MHz": 1.69}, "O3": {"Vzz_1e21_V_per_m2": 8.68, "asymmetry": 0.67, "isotope": "17O", "quadrupole_coupling_size_MHz": 5.37, "highest_NQR_line_MHz": 1.5}, "O4": {"Vzz_1e21_V_per_m2": -13.1, "asymmetry": 0.75, "isotope": "17O", "quadrupole_coupling_size_MHz": 8.09, "highest_NQR_line_MHz": 2.23}, "O5": {"Vzz_1e21_V_per_m2": 8.66, "asymmetry": 0.66, "isotope": "17O", "quadrupole_coupling_size_MHz": 5.36, "highest_NQR_line_MHz": 1.5}, "O6": {"Vzz_1e21_V_per_m2": 8.37, "asymmetry": 0.4, "isotope": "17O", "quadrupole_coupling_size_MHz": 5.18, "highest_NQR_line_MHz": 1.51}, "O7": {"Vzz_1e21_V_per_m2": 9.24, "asymmetry": 0.79, "isotope": "17O", "quadrupole_coupling_size_MHz": 5.72, "highest_NQR_line_MHz": 1.57}, "O8": {"Vzz_1e21_V_per_m2": 8.93, "asymmetry": 0.68, "isotope": "17O", "quadrupole_coupling_size_MHz": 5.52, "highest_NQR_line_MHz": 1.54}, "O9": {"Vzz_1e21_V_per_m2": 9.29, "asymmetry": 0.56, "isotope": "17O", "quadrupole_coupling_size_MHz": 5.75, "highest_NQR_line_MHz": 1.64}, "O10": {"Vzz_1e21_V_per_m2": -10.1, "asymmetry": 0.92, "isotope": "17O", "quadrupole_coupling_size_MHz": 6.24, "highest_NQR_line_MHz": 1.67}}}, "ground_state": {"method": "r²SCAN+U", "program": "dft", "energy_above_hull_meV_per_atom": 0, "magnetic_order": "ferrimagnetic"}, "notes_on_the_results": {"notes": ["By Löwdin's projections, Co1's d orbitals hold 7.19 electrons, and dxy + dx²−y² − (dxz + dyz)/2 − dz² is +0.26, with z along the axis of Vzz; Co2's d orbitals hold 7.19 electrons, and dxy + dx²−y² − (dxz + dyz)/2 − dz² is −0.25, with z along the axis of Vzz; Co3's d orbitals hold 7.21 electrons, and dxy + dx²−y² − (dxz + dyz)/2 − dz² is +0.31, with z along the axis of Vzz. These counts move charge from anions to cations, so they compare only between sites with like neighbours, and to about 0.03 electron. A positive imbalance makes Vzz more positive, but uneven p orbitals, which aren't counted, often outweigh it.", "Where the asymmetry is near 1, Vzz's sign and axis say little.", "The remaining notes are on the crystal's structure and ground state.", "The electrons with a U may settle in several states, and this is the lowest that a search found in this cell."]}, "run_times": {"this_property": ["r²SCAN+U single point with electric field gradients (78 atoms, 72 k-points, spin-polarised): 3.5 min on 16 vCPUs (AMD EPYC).", "r²SCAN+U single point (78 atoms, 72 k-points, spin-polarised): 5.0 min on 16 vCPUs (AMD EPYC).", "Together these used 2.3 vCPU-hours."]}}